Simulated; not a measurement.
{"defect": "interstitial F", "stack": "monoclinic ZrO₂(010) between TiN(001) electrodes", "series": ["Interstitial F, in a stack of monoclinic ZrO₂(010) between TiN(001) electrodes, by its depth", "Interstitials at interface 1, in a stack of monoclinic ZrO₂(010) between TiN(001) electrodes, by the element", "Interstitial F at the interface, for monoclinic ZrO₂ between electrodes, by the electrode"], "model": "The clean cell has 288 atoms and an area of 108 Å², with sides of 10.7 and 10.8 Å. It repeats the electrode and the oxide with no vacuum, so it's a shorted capacitor with two interfaces, whose outer planes of metal are 21.6 Å apart. The electrode is 5 atomic planes of rock-salt TiN(001). It's strained by +3.3% and −2.3% in the plane, to fit the oxide, which has r²SCAN's lattice. The oxide has its exact formula, with no further oxygen for the electrode. From interface 1 to 2, its planes of 8 cations have 12, 12, 16, 16, 16, 16, 13 and 11 O atoms before, between and after them. The electrode has drawn O outwards, so that the oxide's outer layers are rebuilt and have O vacancies of their own. The learned potential PET-MAD annealed its faces from 2200 K, with springs that kept the electrode whole and the layers from mixing. r²SCAN took the lowest of 3 such stacks, tried 14 local disturbances on it (none of the last round lowered it by over 0.06 eV), and relaxed its atoms and period. It is one model, and a real interface has many structures. This stack's scavenging energies on an inner site of N are for the electrode's middle plane. ", "method": "Plane-wave PAW DFT, with waves that fade out about a cutoff of 510 eV and end at 561, a shifted 2×2×1 k-mesh and 0.2 eV of Gaussian smearing, extrapolated to none. The meta-GGA r²SCAN relaxed all the atoms. The screened hybrid HSE06, the meta-GGA LAK and the GGA PBEsol are single points on its structures. Each functional's last run had a search for lower electronic states, and a free spin unless a note says otherwise. A hybrid gives the oxide the widest gap of these, and is the least suited to the metal. The learned potential PET-MAD tried it in 14 voids of this region, and relaxed 29 more starts around the best. r²SCAN relaxed 3 of the resulting forms. Before r²SCAN's lowest form was chosen, another learned potential relaxed 64 distortions of the best so far, which gave no new form to try. The lattice is the clean stack's. Every formation energy includes r²SCAN's step to a 4×4×1 mesh, which is +0.01 eV. The oxide's band edges are its bulk's in the same functional, lined up by the potential at its inner atoms. The cell is neutral, so any charge on the defect comes from the electrodes, whose Fermi level sets it. Every value is for this cell's 9.2 × 10¹³ defects per cm², with no correction to a lone defect. Inside the oxide that density favours smaller charges, lowers a positive defect's levels and raises a negative one's. No value has vibrations or temperature.", "known_errors": "Against 10 measured barriers for electrons, in stacks with stoichiometric interfaces, HSE06 was 1.34 eV off on average (42% of their size), mostly too low. That failed our check, as it did no better between like cases than predicting no change. Against 8 measured barriers for electrons, in stacks with oxidised interfaces, HSE06 was 0.80 eV off on average (25% of their size), mostly too low. That failed our check, as it did no better between like cases than predicting no change. A defect's shift of the barrier had the measured sign in 9 of 9 cases in HSE06, as a median over sites, though 7 of those medians were under 0.1 eV. No formation energy or size of a shift was checked. Where this model's barriers differ from a real gate's, a defect inside the oxide can take another charge there, and its energy differs by about its charge times that. In r²SCAN, doubling the cell's area (at one k-point) lowered the formation energies of charged defects inside the oxide by 0.07 to 0.21 eV in HfO₂ (four cases, averaging 3.5% of their mean size) and by 0.4 to 0.5 eV in SiO₂ (three, 23%). It moved two in amorphous Al₂O₃ by −0.1 and +0.7 eV, the second of which had rebuilt the small cell's glass, and two at an interface by up to 0.06 eV. A harder search, from other random starts, agreed within 0.02 eV in 22 of 23 sampled cases, and lowered one O vacancy in a glass by 1.4 eV (23%). Both used only PET-MAD. Further starts from another learned potential lowered 5 of 50 cases by over 0.1 eV, by a median of 0.4 eV (19%) and up to 4.8, and the method says whether this case had those. No search annealed, so a lower form can still be missed, above all in a glass.", "notes": ["In PBEsol the oxide's inner atoms hold a little charge at the Fermi level, in the tails of the electrode's states or in states of their own."], "conventions": "A formation energy exchanges atoms with F₂ molecules. Edges and peaks count from the Fermi level, and the near atoms' places from the defect, with z rising through the oxide from interface 1 to 2. The barrier runs from the Fermi level to the oxide's conduction edge. The bands' shift fades towards a far electrode because the two are shorted. The barrier's shift follows that of the bands back to the nearer interface, and a positive one raises the electrode's effective work function. A peak is one in the density of Kohn–Sham states on the oxide's atoms near the defect, between −5 and +2.8 eV, and isn't a charge transition level. An orbital of both spins that lay wholly on those atoms would count as two states.", "formation_energy_eV": {"HSE06": -4.92, "LAK": -5.22, "r²SCAN": -5.13, "PBEsol": -4.67}, "electron_barrier_of_the_clean_interface_eV": {"HSE06": 0.57, "LAK": 0.39, "r²SCAN": 0.38, "PBEsol": 0.32}, "shift_of_that_barrier_eV": {"HSE06": 0.09, "LAK": 0.07, "r²SCAN": 0.07, "PBEsol": 0.05}, "agreement_of_the_functionals": {"formation_energy": "the same sign in all, with a spread of 0.55 eV, or 11% of its mean size", "shift_of_the_barrier": "the same sign in all, with a spread of 0.04 eV, or 57% of its mean size"}, "relaxed_structure": {"r²SCAN": {"bonds_angstrom": {"F289": {"Ti113": 2.04, "Zr133": 2.17, "Zr136": 2.51}}, "new_bonds_between_host_atoms_angstrom": {"O125–Zr154": 2.21, "O125–Zr158": 2.05, "Zr129–O140": 2.11, "Zr129–O147": 2.51}, "broken_bonds_angstrom": {"N108–Zr133": 3.16, "Ti113–O125": 4.36, "O140–Zr158": 2.98}, "largest_move_of_a_host_atom_angstrom": {"within 5 Å": 2.06, "beyond": 0.21}, "near_atoms_angstrom": {"F289": [0.0, 0.0, 0.0], "Ti113": [-0.08, 0.07, -2.04], "Zr133": [1.71, -0.64, 1.17], "O125": [0.33, 0.58, 2.27], "Zr136": [0.27, 2.45, 0.48], "O145": [2.14, 1.46, 0.2], "N108": [2.0, -0.32, -1.96], "N109": [-0.37, -1.99, -1.98], "N101": [0.28, 2.23, -1.84], "N102": [-2.11, 0.54, -1.98], "O138": [-2.57, -1.63, 0.06], "O124": [-1.7, 2.53, 0.1], "O139": [1.83, -2.51, 0.11], "O143": [0.55, -1.91, 2.4], "Ti114": [-2.42, -1.53, -1.92], "Ti120": [1.65, -2.34, -1.97], "Ti112": [2.31, 1.77, -1.96]}}}, "other_minima_without_the_electronic_search": {"r²SCAN": [{"eV_higher": 0.29, "bonded_to": "three Zr and one Ti"}]}, "electrons": {"HSE06": {"oxide_edges_nearest_the_defect_in_the_clean_stack_eV": {"valence": -4.64, "conduction": 0.57}, "those_edges_as_the_layer_of_defects_shifts_them_eV": {"valence": -4.51, "conduction": 0.7}, "peaks_that_it_adds_in_that_gap": "none found", "bader_electrons_gained_by_the_electrode": -0.41, "bader_charges": {"F289": -0.81, "Ti113": 1.95, "Zr133": 2.73, "Zr136": 2.67}, "their_changes_from_the_clean_stack": {"Ti113": -0.01, "Zr133": 0.07, "Zr136": 0.03}, "spin_on_the_near_atoms_muB": 0.02, "shift_of_the_oxide's_bands_eV_by_distance_from_that_interface": {"5 Å": 0.12, "8 Å": 0.07, "11 Å": 0.03, "14 Å": 0.03, "17 Å": 0.02}}, "LAK": {"oxide_edges_nearest_the_defect_in_the_clean_stack_eV": {"valence": -3.9, "conduction": 0.39}, "those_edges_as_the_layer_of_defects_shifts_them_eV": {"valence": -3.78, "conduction": 0.5}, "peaks_that_it_adds_in_that_gap": "none found", "bader_electrons_gained_by_the_electrode": -0.42, "bader_charges": {"F289": -0.81, "Ti113": 1.97, "Zr133": 2.71, "Zr136": 2.65}, "their_changes_from_the_clean_stack": {"Ti113": 0.0, "Zr133": 0.07, "Zr136": 0.02}, "spin_on_the_near_atoms_muB": 0.01, "shift_of_the_oxide's_bands_eV_by_distance_from_that_interface": {"5 Å": 0.11, "8 Å": 0.05, "11 Å": 0.03, "14 Å": 0.02, "17 Å": 0.01}}, "r²SCAN": {"oxide_edges_nearest_the_defect_in_the_clean_stack_eV": {"valence": -3.78, "conduction": 0.38}, "those_edges_as_the_layer_of_defects_shifts_them_eV": {"valence": -3.65, "conduction": 0.5}, "peaks_that_it_adds_in_that_gap": "none found", "bader_electrons_gained_by_the_electrode": -0.41, "bader_charges": {"F289": -0.8, "Ti113": 1.91, "Zr133": 2.68, "Zr136": 2.62}, "their_changes_from_the_clean_stack": {"Ti113": 0.0, "Zr133": 0.07, "Zr136": 0.02}, "spin_on_the_near_atoms_muB": 0.01, "shift_of_the_oxide's_bands_eV_by_distance_from_that_interface": {"5 Å": 0.11, "8 Å": 0.06, "11 Å": 0.03, "14 Å": 0.02, "17 Å": 0.01}}, "PBEsol": {"oxide_edges_nearest_the_defect_in_the_clean_stack_eV": {"valence": -3.27, "conduction": 0.32}, "those_edges_as_the_layer_of_defects_shifts_them_eV": {"valence": -3.17, "conduction": 0.42}, "peaks_that_it_adds_in_that_gap": "none found", "bader_electrons_gained_by_the_electrode": -0.38, "bader_charges": {"F289": -0.77, "Ti113": 1.8, "Zr133": 2.56, "Zr136": 2.51}, "their_changes_from_the_clean_stack": {"Ti113": 0.0, "Zr133": 0.07, "Zr136": 0.03}, "spin_on_the_near_atoms_muB": 0.0, "shift_of_the_oxide's_bands_eV_by_distance_from_that_interface": {"5 Å": 0.09, "8 Å": 0.04, "11 Å": 0.02, "14 Å": 0.01, "17 Å": 0.01}}}, "run_times": ["survey of an interstitial's places with the learned potential PET-MAD (289 atoms): 206 s on 16 vCPUs (AMD EPYC).", "search of the defect's forms with the learned potential PET-MAD (289 atoms): 517 s on 16 vCPUs (AMD EPYC).", "relaxation with r²SCAN (288 atoms): 156 s on 16 vCPUs (AMD EPYC).", "single point with r²SCAN, 5 runs (288 to 289 atoms): 542 to 1,644 s each on 32 vCPUs (AMD EPYC, AMD EPYC 9755).", "relaxation with r²SCAN, 4 runs (288 to 289 atoms): 339 to 1,057 s each on 32 vCPUs (AMD EPYC, AMD EPYC 9755).", "relaxations with a learned potential, and not DFT (289 atoms): 12 s on one shared H100.", "single point with HSE06 (288 atoms): 288 s on one H200.", "run in the DFT code that needed a larger machine (289 atoms): 2,917 s on 60 vCPUs (AMD EPYC).", "single point with HSE06 (289 atoms): 246 s on one H100.", "single point with LAK, 2 runs (288 to 289 atoms): 827 to 1,366 s each on 32 vCPUs (AMD EPYC, AMD EPYC 9755).", "single point with PBEsol, 2 runs (288 to 289 atoms): 513 to 1,503 s each on 32 vCPUs (AMD EPYC, AMD EPYC 9755)."]}